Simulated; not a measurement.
{"formula": "TbAl2Ge2", "space_group": "P-3m1", "property": "electric field gradients and quadrupole couplings", "method": {"name": "r²SCAN", "program": "our DFT code", "known_error": "In our tests on 74 crystals, 83 quadrupole couplings of various elements lay typically 10% from the measured ones, and within 25% four times in five, though small ones can be far off."}, "notes": ["The gradients are for atoms at rest. Vzz is the tensor's principal value of largest size. A coupling is the size of eQVzz/h, for the isotope's tabulated quadrupole moment Q (Stone, IAEA, INDC(NDS)-0833, 2021).", "In our tests on five metals of lanthanides with 4f in the core, each relaxed in both codes, our DFT code's and VASP's gradients at atoms other than the lanthanide and Pt differed by up to a quarter, and small ones and their asymmetries by more.", "Any hyperfine field from the 4f moments of Tb is left out.", "The remaining notes are on the crystal's structure and ground state.", "Tb is calculated as trivalent, with its 4f electrons held in the core, so their moment and levels are left out. Its PAW file is pslibrary's, regenerated with an added f projector that was set by agreement with VASP."], "caution": "Some of these results are doubtful; see the notes after them.", "structure": {"cell": {"a": 4.237, "c": 6.667}, "sites": [["Tb", "1a", 0, 0, 0], ["Al", "2d", "1/3", "2/3", 0.3569], ["Ge", "2d", "1/3", "2/3", 0.7397]], "relaxed_in": "r²SCAN", "starting_structure": "a measured one from the Crystallography Open Database"}, "values": {"sites": {"Tb": {"Vzz_1e21_V_per_m2": null}, "Al": {"Vzz_1e21_V_per_m2": -0.3, "asymmetry": 0.0, "Vzz_axis": "along c (towards a neighbouring Ge)", "isotope": "27Al", "quadrupole_coupling_size_MHz": 1.06, "highest_NQR_line_MHz": 0.318}, "Ge": {"Vzz_1e21_V_per_m2": -1.84, "asymmetry": 0.0, "isotope": "73Ge", "quadrupole_coupling_size_MHz": 8.74, "highest_NQR_line_MHz": 1.46}}}, "ground_state": {"method": "r²SCAN", "program": "our DFT code", "energy_above_hull_meV_per_atom": 0, "magnetic_order_without_4f_moments": "none"}, "notes_on_the_results": {"notes": ["In 10²¹ V/m², Vzz comes out as −1.47 (asymmetry 0.00) at Tb. That isn't given as a value, since the 4f electrons are frozen as a round shell, which leaves out their own gradient.", "By Löwdin's projections, Al's p orbital along the axis of Vzz holds 0.64 electrons, and the two across it 0.61 each on average. These counts move charge from anions to cations, so they compare only between sites with like neighbours, and to about 0.03 electron. In our tests an imbalance of under 0.2 electron followed the gradient poorly.", "At Ge, a coarser mesh of k-points may change the gradient by up to a quarter, or by 0.04 × 10²¹ V/m² where it is small."]}, "run_times": {"this_property": ["Our DFT code, r²SCAN single point with electric field gradients (5 atoms, 4,356 k-points): 8 s on 16 vCPUs (AMD EPYC).", "Our DFT code, r²SCAN single point with electric field gradients (5 atoms, 2,250 k-points): 13 s on 4 vCPUs (AMD EPYC).", "Our DFT code, r²SCAN single point (5 atoms, 972 k-points): 11 s on 4 vCPUs (AMD EPYC).", "Together these used 3.7 vCPU-minutes."]}}